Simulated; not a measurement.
{"formula": "Nb2MoRu5B2", "space_group": "P4/mbm", "property": "plasma frequency and Fermi velocity", "method": {"name": "r²SCAN", "program": "The DFT code and BoltzTraP2 26.3.1", "known_error": "In our tests on 28 metals, its plasma frequencies missed the measured ones by 13% in the median and were mostly too high, most of all in the magnets Fe and FeSn, at 1.7 and 2.6 times the measured."}, "notes": ["BoltzTraP2 interpolated the bands from 96 irreducible k-points. The sums over the Fermi surface are at 300 K, without spin–orbit coupling. The plasma frequency is Drude's, unscreened. All electrons are taken to have one mean free path λ, which isn't calculated. Correlations that make electrons heavier are left out."], "caution": "Some of these results are doubtful; see the notes after them.", "structure": {"cell": {"a": 9.438, "c": 2.937}, "sites": [["Nb", "4g", 0.1772, 0.6772, 0], ["Mo", "2a", 0, 0, 0], ["Ru", "2c", 0, 0.5, 0.5], ["Ru", "8j", 0.071, 0.2192, 0.5], ["B", "4g", 0.379, 0.879, 0]], "relaxed_in": "r²SCAN", "starting_structure": "a calculated one from the Alexandria database"}, "values": {"plasma_frequency_eV": 3.51, "rms_fermi_velocity_1e5_m_per_s": 4.68, "resistivity_times_mean_free_path_1e-16_ohm_m2": 19.3, "lowest_plasma_frequency_eV": 1.28, "highest_plasma_frequency_eV": 5.8, "resistivity_times_mean_free_path_along_best_axis_1e-16_ohm_m2": 7.16, "resistivity_times_mean_free_path_along_worst_axis_1e-16_ohm_m2": 125}, "ground_state": {"method": "r²SCAN", "program": "dft", "energy_above_hull_meV_per_atom": 1, "magnetic_order": "none"}, "notes_on_the_results": {"notes": ["The plasma frequency is 1.28 eV in the ab plane and 5.80 along c, with a root mean square of 3.51. On their own k-mesh, these sums have 0.28 states per eV and atom at the Fermi level.", "The resistivity times λ is 125 × 10⁻¹⁶ Ω m² in the ab plane and 7.16 along c, with a harmonic mean of 19.3.", "Its free electrons move almost only along one direction. Such a metal often opens a gap by a Peierls distortion, which needs a larger cell or less symmetry than the relaxation allows."]}, "run_times": {"this_property": ["r²SCAN single point with band energies, 3 runs (20 atoms, 162 k-points): from 7 s (bands at 45 k-points) to 28 s (bands at 320 k-points) on 16 vCPUs (AMD EPYC), summing to 46 s.", "BoltzTraP2, band interpolation and Boltzmann transport, 2 runs (20 atoms): 3 s (10 bands, 45 irreducible k-points) and 3 s (12 bands, 96 irreducible k-points) on 4 vCPUs (Intel Xeon).", "Together these used 13 vCPU-minutes."]}}